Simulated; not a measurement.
{"formula": "Ni3Cu2Ge", "space_group": "Cmmm", "property": "electric field gradients and quadrupole couplings", "method": {"name": "r²SCAN", "program": "our DFT code", "known_error": "In our tests on 74 crystals, 83 quadrupole couplings of various elements lay typically 10% from the measured ones, and within 25% four times in five, though small ones can be far off."}, "notes": ["The gradients are for atoms at rest. Vzz is the tensor's principal value of largest size. A coupling is the size of eQVzz/h, for the isotope's tabulated quadrupole moment Q (Stone, IAEA, INDC(NDS)-0833, 2021). A site's number counts its element's sites in the structure's order."], "caution": "Some of these results are doubtful; see the notes after them.", "values": {"sites": {"Ni1": {"Vzz_1e21_V_per_m2": -5.47, "asymmetry": 0.32, "isotope": "61Ni", "quadrupole_coupling_size_MHz": 21.4, "highest_NQR_line_MHz": 10.9}, "Ni2": {"Vzz_1e21_V_per_m2": -3.56, "asymmetry": 0.15, "isotope": "61Ni", "quadrupole_coupling_size_MHz": 13.9, "highest_NQR_line_MHz": 7.0}, "Cu": {"Vzz_1e21_V_per_m2": -1.78, "asymmetry": 0.29, "Vzz_axis": "along c", "isotope": "63Cu", "quadrupole_coupling_size_MHz": 9.49, "highest_NQR_line_MHz": 4.81}, "Ge": {"Vzz_1e21_V_per_m2": 2.42, "asymmetry": 0.99, "isotope": "73Ge", "quadrupole_coupling_size_MHz": 11.5, "highest_NQR_line_MHz": 1.75}}}, "structure": {"cell": {"a": 3.696, "b": 10.877, "c": 3.345}, "sites": [["Ni", "2a", 0, 0, 0], ["Ni", "4i", 0, 0.3371, 0], ["Cu", "4j", 0, 0.1712, 0.5], ["Ge", "2c", 0.5, 0, 0.5]], "relaxed_in": "r²SCAN", "starting_structure": "a calculated one from the Alexandria database"}, "ground_state": {"method": "r²SCAN", "program": "our DFT code", "energy_above_hull_meV_per_atom": 58, "magnetic_order": "none"}, "notes_on_the_results": {"notes": ["By Löwdin's projections, Cu's d orbitals hold 9.74 electrons, and dxy + dx²−y² − (dxz + dyz)/2 − dz² is −0.01, with z along the axis of Vzz. These counts move charge from anions to cations, so they compare only between sites with like neighbours, and to about 0.03 electron. A positive imbalance makes Vzz more positive, but uneven p orbitals, which aren't counted, often outweigh it.", "The gradient at Ni1 and Ni2 is less sure than the known error says. In our repeats of gradients over 0.3 × 10²¹ V/m² that passed our other checks, our DFT code's and VASP's sizes differed by over a quarter at 17 of 48 sites of Ni and 12 of 44 of Ir, against 4% of all others.", "At Ni1, Ni2 and Ge, a coarser mesh of k-points may change the gradient by up to a quarter, or by 0.04 × 10²¹ V/m² where it is small.", "Where the asymmetry is near 1, Vzz's sign and axis say little."]}, "run_times": {"this_property": ["Our DFT code, r²SCAN single point with electric field gradients (6 atoms, 5,832 k-points): 28 s on 16 vCPUs (AMD EPYC).", "Our DFT code, r²SCAN single point with electric field gradients (6 atoms, 2,688 k-points): 52 s on 4 vCPUs (AMD EPYC).", "Our DFT code, r²SCAN single point (6 atoms, 1,350 k-points): 34 s on 4 vCPUs (AMD EPYC).", "Together these used 13 vCPU-minutes."]}}